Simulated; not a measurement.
{"material": "amorphous Si₁₂Ge₈Te₈₀", "nominal_atomic_percent": {"Ge": 8.0, "Si": 12.0, "Te": 80.0}, "how_its_cells_were_made": "A learned potential (a NEP) cooled 6 melts of about 100 atoms (starting temperature 1200 K) at 0.7 K/ps, under 0.3 GPa, and another, PET-MAD, annealed them. VASP, in r²SCAN+rVV10 without spin, then relaxed each glass's atoms and volume at 0 K. The melts were cooled under a load, which was chosen to bring six trial glasses near their measured densities. So fast a quench leaves more disorder than a real glass has, and the composition may really crystallise or unmix.", "cell": "Number 2 of 6. One cell's values scatter about the glass's.", "atoms_in_the_cell": {"Ge": 8, "Si": 12, "Te": 80}, "structure": {"method": "A learned potential's quench, last relaxed in r²SCAN+rVV10 by our DFT code.", "cubic_cell_side_angstrom": 15.254, "positions_angstrom": {"Ge": [[4.62, 1.01, 11.7], [10.89, 0.76, 8.82], [7.17, 6.78, 1.11], [13.91, 14.91, 12.6], [13.85, 5.1, 6.38], [8.19, 4.69, 12.63], [14.93, 0.66, 1.08], [7.73, 9.9, 7.27]], "Si": [[3.77, 9.81, 13.39], [10.74, 2.27, 14.89], [7.38, 9.85, 14.24], [7.16, 15.1, 3.53], [2.21, 9.02, 10.08], [1.76, 13.95, 3.72], [6.55, 12.04, 14.09], [13.61, 2.8, 7.11], [14.83, 6.54, 10.18], [4.7, 8.41, 7.26], [4.48, 13.08, 5.41], [12.63, 10.5, 0.74]], "Te": [[7.89, 6.11, 3.58], [11.42, 15.07, 14.5], [6.39, 4.67, 9.96], [11.66, 14.75, 6.64], [3.81, 2.24, 1.56], [3.12, 11.03, 11.27], [5.81, 8.33, 12.98], [0.69, 1.99, 7.6], [10.31, 11.27, 1.58], [9.07, 10.72, 10.75], [9.71, 9.43, 13.52], [4.18, 1.08, 9.1], [12.82, 2.43, 9.47], [9.16, 5.86, 14.85], [12.21, 6.07, 4.61], [4.13, 3.43, 12.53], [14.97, 11.82, 6.22], [13.44, 7.01, 8.12], [14.82, 11.12, 1.84], [2.34, 9.36, 7.57], [3.5, 0.11, 4.89], [12.65, 11.58, 7.63], [10.57, 12.69, 3.97], [13.98, 5.1, 12.05], [12.7, 11.27, 13.56], [4.23, 11.69, 15.04], [9.65, 4.08, 7.01], [14.93, 8.95, 3.55], [1.85, 8.48, 14.36], [5.87, 9.63, 5.38], [6.41, 3.31, 14.13], [1.68, 5.21, 9.58], [14.69, 7.09, 1.52], [9.87, 8.42, 6.55], [13.13, 13.21, 10.01], [6.58, 1.8, 5.03], [3.17, 7.99, 1.48], [11.01, 8.94, 9.77], [10.2, 6.46, 10.69], [7.92, 13.4, 0.46], [1.01, 0.14, 11.0], [10.41, 14.22, 10.59], [5.56, 3.69, 3.2], [2.83, 11.67, 4.08], [6.92, 12.88, 4.7], [15.13, 8.92, 10.99], [10.82, 4.28, 2.89], [8.76, 2.51, 1.19], [4.81, 6.21, 6.05], [8.06, 6.1, 8.28], [14.93, 1.8, 14.02], [5.77, 14.96, 1.39], [4.61, 3.95, 7.75], [2.19, 3.24, 5.63], [6.26, 8.89, 9.21], [15.04, 12.75, 13.74], [12.12, 8.02, 1.09], [4.72, 5.82, 0.72], [9.64, 15.25, 2.98], [10.19, 2.87, 12.5], [12.77, 14.54, 1.6], [1.07, 5.75, 5.73], [8.79, 12.09, 8.17], [9.25, 8.53, 3.88], [4.4, 12.46, 7.87], [15.11, 2.32, 3.13], [6.15, 14.54, 8.34], [3.5, 6.95, 10.72], [11.93, 6.69, 12.95], [1.8, 14.39, 1.22], [1.62, 3.94, 1.78], [6.58, 12.92, 11.7], [14.73, 14.3, 4.74], [0.74, 13.41, 9.06], [7.05, 0.34, 12.38], [7.05, 9.35, 1.44], [12.6, 3.61, 0.75], [8.68, 2.12, 8.68], [2.98, 14.51, 12.72], [12.01, 1.9, 5.33]]}}, "density": {"method": "The volume that VASP's r²SCAN+rVV10 gave after the learned potential's quench.", "known_error": "It was about 4% under the measured density in 32 chalcogenide glasses and films.", "g_per_cm3": 5.21}, "thermal_conductivity": {"method": "Calculated by the harmonic theory of Allen and Feldman, in r²SCAN+rVV10 without spin, by our plane-wave PAW DFT code. That relaxed the cell's atoms again at its volume, to 0.003 eV/Å, and found its force constants by perturbation theory, at 300 eV and Γ. They were interpolated to 4×4×4 wavevectors. The long-ranged forces of the Born charges are left out in this cell, where the filled and empty levels at that k-point, which may be a defect's, lie within 0.5 eV, and the levels there are smeared by 0.05 eV. A mode's diffusivity sums its couplings to the others by the heat flux, and we gave that sum's delta function a Gaussian's standard deviation of 0.27 meV, which is four spacings of the lower half of the modes. The modes have Bose–Einstein statistics, and the structure is frozen at every temperature. Anharmonicity, the long free paths of sound waves, any electrons' heat and a film's interfaces are left out.", "known_error": "It usually reads low, and it failed its check on changes. For about 35 chalcogenide glasses and films at room temperature, it gave a median of about 0.75 of the measured value, and 0.6 to 1.15 for eight in ten. Most bulk selenides read about 0.7, as did Ge₂Sb₂Te₅, the best-measured film, while one laboratory's films and two Te-rich glasses mostly read high. It followed the changes among bulk Ge–Ga–Se glasses, but among like tellurides it did worse than assuming none. Other temperatures are unchecked, and many such glasses soften or crystallise below 600 K.", "at_300_k_w_per_m_k": 0.117, "along_x_y_and_z_at_300_k_w_per_m_k": [0.124, 0.117, 0.111], "by_temperature_w_per_m_k": {"100 K": 0.112, "150 K": 0.115, "200 K": 0.116, "250 K": 0.117, "300 K": 0.117, "400 K": 0.118, "500 K": 0.118, "600 K": 0.118}}, "run_times": ["r²SCAN+rVV10 relaxation, perturbation theory and Allen–Feldman sums in our DFT code (100 atoms): 5,226 s on 16 vCPUs (Intel Xeon)."]}